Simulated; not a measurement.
{"formula": "CsW3Cl9", "space_group": "P-3", "property": "band gap and magnetic moments under pressure", "method": {"name": "r²SCAN+U+rVV10 (U = 3 eV on W), from cells of slightly less and more volume with the shape and atoms relaxed, at 0 K", "program": "dft", "known_error": "In our tests of r²SCAN on nine mostly stiff crystals without moments, the gap's dE/d ln V was on average 1.0 eV from the measured one and its dE/dP 7 meV per GPa, though a soft crystal's error per GPa can be many times that, and those tests say nothing of a magnet's slopes."}, "notes": ["The slopes leave out spin–orbit coupling, which can change them.", "The remaining notes are on the crystal's structure and ground state.", "The magnetic orders were compared without spin–orbit coupling, which is strong on W, and can change which is lowest.", "r²SCAN+U+rVV10 can choose the wrong magnetic order, or give one to a crystal that really has none."], "caution": "Some of these results are doubtful; see the notes after them.", "values": {"gap_slope_with_pressure_meV_per_GPa": -33.3, "gap_slope_with_log_volume_eV": 0.58, "least_direct_gap_slope_with_log_volume_eV": 0.41, "log_moment_slope_with_log_volume": 0.54, "hydrostatic_bulk_modulus_GPa": 17.3}, "structure": {"cell": {"a": 9.34, "c": 8.594}, "sites": [["Cs", "2d", "1/3", "2/3", 0.1214], ["W", "6g", 0.0375, 0.2086, 0.6468], ["Cl", "6g", 0.0407, 0.2287, 0.1749], ["Cl", "6g", 0.0767, 0.4359, 0.8091], ["Cl", "6g", 0.1472, 0.7283, 0.4999]], "relaxed_in": "r²SCAN+U+rVV10 (U = 3 eV on W)", "starting_structure": "a calculated one from the Materials Project"}, "ground_state": {"method": "r²SCAN+U+rVV10", "program": "dft", "energy_above_hull_meV_per_atom": 134, "band_gap_eV": 2.1, "band_gap_with_spin_orbit_eV": 1.9, "magnetic_order": "ferrimagnetic"}, "notes_on_the_results": {"notes": ["With 2% less and more volume (steps of 0.02 in ln V), and the shape and atoms relaxed, in the same magnetic order, the pressure changes by +0.38 and −0.32 GPa, which is a bulk modulus of 17.3 GPa. Each 1% of volume changes a by 0.35% and c by 0.30%.", "The r²SCAN+U+rVV10 gap changes by −12 meV when squeezed and by +11 meV when stretched, so dE/d ln V is 0.58 eV and dE/dP is −33.3 meV per GPa.", "The least direct gap changes by −8 meV when squeezed and by +8 meV when stretched, so its dE/d ln V is 0.41 eV and its dE/dP is −23.8 meV per GPa.", "The integral of the spin density's size, which is 0.58 μB per atom, changes by −1.12% when squeezed and by +1.03% when stretched, so d ln m/d ln V is 0.54.", "A slope of under 1 eV in the volume is within the method's error, so even its sign is unsure.", "The remaining notes are on the crystal's structure and ground state.", "The lowest calculated mixture of competing phases rests on the fitted energy of W, with which that metal's compounds are usually off by 0.1 eV for each of its atoms, and seldom by over 0.3. Alloys and other metal-rich compounds of W are left out in r²SCAN+U+rVV10, and one of them might lower the mixture.", "Its opposed W moments are equal, as in an antiferromagnet, and it counts as ferrimagnetic only because the cell that was calculated lacks the symmetry that relates their sites in the structure that is given.", "In its magnetic order, a distortion shifts atoms by up to 0.08 Å, which is averaged out in the structure that is given.", "The gap in r²SCAN+U+rVV10 may be too narrow, but a U on Mo or W can also open a gap in a crystal that is really a metal.", "A U works against bonds between atoms of Mo or W, and favours moments in their place: in our tests with r²SCAN, it removed the pairs of MoO₂'s measured structure, and took the real La₂Mo₂O₇ from 9 to 67 meV per atom above the hull. Here such atoms have moments and lie near enough to bond, so those moments, the structure and any gap may be false, and the crystal may seem more stable than it is."]}, "run_times": {"this_property": ["r²SCAN+U+rVV10 relaxation in a fixed cell, 9 runs (26 atoms, 64 k-points, spin-polarised): from 65 s (1 step) to 5.3 min (6 steps) on 16 vCPUs (AMD EPYC), summing to 32 min.", "r²SCAN+U+rVV10 single point with band energies, 3 runs (26 atoms, 64 k-points, spin-polarised): from 2.0 min (bands at 64 k-points) to 3.4 min (bands at 61 k-points) on 16 vCPUs, summing to 7.5 min.", "Together these used 10 vCPU-hours."]}}